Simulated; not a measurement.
{"material": "amorphous SiO₂/largely crystalline HfO₂ with an oxide layer of 50% Be and 50% Ge", "family": "dipole layers between amorphous silica and largely crystalline hafnia", "design": {"dopant": "Be", "codopant": "Ge", "share": 50}, "added_cations_1e14_per_cm2": {"Be": 3.63, "Ge": 3.63}, "method": "Learned potentials made this structure. NEP89 quenched the two films, and PET-MAD relaxed them, and then, with every mass set to 25 u, melted the middle of the stack at 5000 K, held it at 3200 K for 4.5 ps, cooled it to 1400 K in 9 ps and then to 100 K, and relaxed it. r²SCAN at 500 eV (PAW, Γ point, dipole correction) then relaxed it for up to 12 steps, towards 0.12 eV/Å. Atoms tagged 0 stayed where the potentials put them, and those tagged 2 moved as one body. The undoped stacks' and crystalline oxides' values were calculated beforehand in the DFT code, with the same PAW files. A threshold shift is the vacuum step of a blank, which is the same stack with a layer of HfO₂, less this stack's.", "check_against_measurements": "This method missed its check: for six elements, differences between mean shifts were 0.32 V off, where 0.25 was allowed and predicting no change gives 0.44. That supports a large change's direction, and not its size. The other quantities are unchecked. No measured shift was compared for Be. No measured shift was compared for Ge.", "limits": "There is no silicon channel, gate metal or fixed charge, and the layer was put at the interface by hand. The potentials have no explicit long-range electrostatics. PET-MAD's energies favour large dipoles more than r²SCAN's do, so it probably exaggerates differences between layers. The slab's free faces can set its gap. The melt's height is fixed by an assumed volume for each oxide, which the added thickness mostly repeats.", "note": "This is one small glass. Its step scatters from glass to glass by 0.6 to 1.2 V, depending on the layer, so only the mean of many is a prediction. A state's shares are as the DFT code divides it among the atoms, and another division would give other shares.", "zero_of_the_shifts": "The blank only adds HfO₂ to HfO₂, which should shift nothing, yet its vacuum step lies 0.26 ± 0.05 V from that of the stack with no layer, for an unknown cause. So the zero of these shifts is unsure by about that much, and those from the blank were mostly more negative than the measured ones.", "threshold_shift_of_all_cells_V": {"mean": 0.158, "standard_error": 0.072, "cells": 126, "mean_from_the_stack_with_no_layer": 0.423}, "r2SCAN": {"vacuum_step_hafnia_less_silica_eV": -1.369, "slab_gap_eV": 3.852, "highest_filled_state_shares": {"Si": 0.01, "O": 0.94, "Hf": 0.01, "Be": 0.02, "Ge": 0.02}, "lowest_empty_state_shares": {"Si": 0.0, "O": 0.42, "Hf": 0.54, "Be": 0.0, "Ge": 0.05}, "threshold_shift_V": 0.103, "largest_force_left_eV_per_angstrom": 0.08, "dopants": {"Be": {"effective_coordination_number": 3.42, "oxygen_bond_angstrom": 1.626, "share_of_its_oxygens_on_Si": 0.27, "share_of_its_oxygens_on_Hf": 0.67}, "Ge": {"effective_coordination_number": 4.12, "oxygen_bond_angstrom": 1.773, "share_of_its_oxygens_on_Si": 0.12, "share_of_its_oxygens_on_Hf": 0.75}}, "Si_O_Si_bridges": 45, "oxygens_on_one_Si": 6, "O_O_bonds": 0}, "structure_from_the_learned_potentials": {"cell_angstrom": [10.5, 10.5, 28.0], "elements": "Si O Si O O O O O O Si O O Si O O O Si O O O Si O O O Si O O O O O Si O Si Si Si Si Si Si O O O O O Si Si O O O Si O O Si O Si Si O O Si O Si O O O O Si O O O O O Si O O O O Hf O O O O Hf O O Hf O Hf Hf O O O O O Hf O Hf O Hf O Hf Hf Hf O Hf O Hf O Hf O Hf O O Hf O O Hf O Hf O O O O O O Hf Hf Hf Hf O O O O Hf O O O O O O O O O Hf O O Be O Ge O O O Be Ge O O O Ge O O Be O O O Be Ge", "tags": "11010110011110111000000011111010111100011100100100101001100110111001000112222112122212121111211211121212221122211211221112111221122222221111221211111111111111111111", "positions_angstrom": [[9.095, 3.629, 12.498], [8.613, 6.628, 13.128], [9.562, 9.841, 6.321], [10.289, 7.26, 11.28], [8.583, 8.67, 5.713], [10.227, 2.688, 11.86], [1.991, 1.667, 11.702], [3.155, 3.699, 7.876], [9.185, 4.072, 5.616], [3.063, 5.337, 11.33], [2.47, 0.106, 9.762], [0.406, 9.946, 11.27], [7.797, 8.244, 9.502], [2.905, 9.26, 7.609], [3.93, 8.471, 10.01], [6.038, 2.914, 10.219], [2.694, 9.121, 9.168], [1.441, 1.63, 7.312], [7.373, 2.01, 5.796], [2.531, 6.176, 7.326], [7.741, 3.559, 6.247], [5.068, 5.57, 7.606], [2.299, 7.861, 5.385], [6.284, 1.317, 8.067], [1.892, 0.129, 11.281], [1.193, 2.896, 9.568], [9.291, 8.873, 9.477], [4.059, 4.452, 12.235], [6.278, 0.643, 11.879], [8.574, 0.166, 7.338], [6.572, 9.54, 11.847], [7.752, 3.458, 7.903], [3.724, 8.34, 11.628], [7.045, 2.444, 8.975], [3.967, 3.602, 13.625], [6.933, 1.988, 11.284], [7.122, 0.737, 6.811], [2.515, 6.272, 5.708], [0.587, 4.054, 7.331], [2.798, 9.576, 12.157], [5.193, 2.612, 13.61], [3.473, 5.457, 9.762], [2.121, 0.061, 5.408], [1.067, 1.28, 5.743], [8.911, 6.439, 11.575], [4.037, 5.784, 5.231], [10.129, 0.573, 5.408], [1.379, 8.238, 9.514], [3.575, 5.255, 8.16], [0.416, 9.106, 6.833], [8.986, 4.827, 11.425], [7.108, 8.424, 6.412], [7.244, 8.149, 16.957], [5.492, 5.781, 6.045], [1.964, 9.177, 6.282], [6.776, 9.234, 10.268], [5.198, 8.647, 12.353], [1.657, 3.068, 8.048], [7.347, 8.009, 7.971], [1.16, 2.97, 11.176], [7.851, 6.894, 10.414], [6.373, 9.893, 6.252], [3.105, 6.869, 11.911], [1.67, 4.49, 11.512], [0.075, 8.593, 10.41], [0.985, 2.749, 5.034], [1.237, 5.369, 5.16], [8.059, 1.743, 10.086], [6.233, 7.219, 5.779], [6.572, 4.59, 5.719], [0.334, 4.105, 5.731], [3.794, 4.709, 14.855], [5.921, 5.56, 17.424], [2.367, 8.283, 21.146], [0.604, 3.35, 22.961], [4.116, 7.17, 21.433], [5.862, 5.763, 20.947], [8.043, 1.928, 19.365], [6.178, 2.755, 17.523], [7.62, 0.543, 22.898], [0.05, 10.088, 16.552], [4.112, 3.354, 22.959], [0.611, 0.541, 22.904], [4.11, 1.919, 21.434], [6.059, 6.936, 14.446], [0.616, 7.167, 21.439], [9.567, 4.075, 19.019], [7.608, 3.353, 22.957], [9.409, 3.937, 14.025], [2.116, 0.719, 18.061], [9.719, 5.819, 18.17], [9.004, 3.639, 16.826], [9.359, 4.502, 22.534], [8.711, 6.232, 15.742], [5.7, 3.974, 18.951], [2.355, 0.506, 20.949], [7.196, 10.22, 16.33], [3.701, 0.624, 15.527], [7.883, 7.8, 14.499], [2.358, 4.502, 22.534], [2.047, 9.442, 19.063], [5.86, 3.034, 21.139], [3.474, 9.216, 15.93], [4.109, 5.794, 22.9], [0.606, 1.916, 21.432], [4.122, 8.602, 22.961], [7.89, 6.35, 17.745], [10.463, 9.889, 18.746], [5.861, 4.504, 22.528], [7.616, 8.602, 22.959], [5.867, 8.286, 21.138], [5.632, 8.339, 18.658], [1.163, 4.302, 18.873], [9.359, 5.762, 20.953], [2.413, 5.948, 18.747], [3.742, 4.3, 18.934], [9.369, 9.755, 22.53], [9.37, 8.284, 21.146], [2.96, 5.886, 16.829], [4.621, 8.0, 16.964], [7.354, 7.43, 19.358], [0.621, 8.599, 22.966], [6.829, 4.049, 15.032], [2.41, 2.621, 18.594], [4.789, 6.183, 15.841], [7.612, 1.918, 21.428], [5.869, 9.752, 22.529], [7.622, 4.643, 19.096], [0.245, 2.088, 19.273], [5.864, 0.51, 20.947], [7.607, 5.795, 22.906], [7.616, 7.169, 21.433], [4.113, 0.543, 22.902], [2.357, 3.03, 21.149], [9.365, 0.509, 20.943], [2.352, 5.758, 20.951], [4.313, 1.888, 19.324], [6.05, 9.422, 14.923], [6.141, 10.314, 18.088], [4.076, 9.674, 19.203], [0.61, 5.791, 22.911], [2.368, 9.752, 22.534], [8.951, 0.667, 17.292], [9.358, 3.037, 21.141], [5.25, 8.292, 14.04], [3.76, 7.948, 14.515], [9.73, 4.803, 15.503], [4.095, 7.068, 19.36], [0.896, 4.965, 15.582], [2.483, 3.068, 16.615], [5.047, 0.462, 19.126], [9.405, 0.827, 19.039], [7.701, 9.038, 12.835], [7.288, 1.538, 15.285], [1.207, 7.493, 19.249], [2.422, 1.787, 15.357], [9.049, 9.301, 15.48], [0.92, 0.877, 15.372], [6.61, 2.796, 14.055], [7.628, 2.795, 12.56], [2.587, 2.75, 13.914], [1.75, 8.922, 16.924], [2.374, 4.678, 15.918], [7.368, 2.997, 16.286]]}, "structure_after_r2SCAN": {"cell_angstrom": [10.5, 10.5, 28.0], "elements": "Si O Si O O O O O O Si O O Si O O O Si O O O Si O O O Si O O O O O Si O Si Si Si Si Si Si O O O O O Si Si O O O Si O O Si O Si Si O O Si O Si O O O O Si O O O O O Si O O O O Hf O O O O Hf O O Hf O Hf Hf O O O O O Hf O Hf O Hf O Hf Hf Hf O Hf O Hf O Hf O Hf O O Hf O O Hf O Hf O O O O O O Hf Hf Hf Hf O O O O Hf O O O O O O O O O Hf O O Be O Ge O O O Be Ge O O O Ge O O Be O O O Be Ge", "tags": "11010110011110111000000011111010111100011100100100101001100110111001000112222112122212121111211211121212221122211211221112111221122222221111221211111111111111111111", "positions_angstrom": [[9.141, 3.788, 12.495], [8.725, 6.844, 13.111], [9.562, 9.841, 6.321], [10.34, 7.372, 11.228], [8.583, 8.67, 5.713], [10.258, 2.836, 11.855], [2.013, 1.78, 11.743], [3.155, 3.699, 7.876], [9.185, 4.072, 5.616], [3.086, 5.498, 11.301], [2.494, 0.229, 9.748], [0.423, 10.066, 11.231], [7.818, 8.347, 9.483], [2.905, 9.26, 7.609], [3.983, 8.63, 10.021], [6.044, 3.008, 10.188], [2.735, 9.236, 9.172], [1.441, 1.63, 7.312], [7.373, 2.01, 5.796], [2.531, 6.176, 7.326], [7.741, 3.559, 6.247], [5.068, 5.57, 7.606], [2.299, 7.861, 5.385], [6.284, 1.317, 8.067], [1.906, 0.259, 11.266], [1.215, 2.939, 9.58], [9.319, 8.958, 9.427], [4.143, 4.694, 12.195], [6.259, 0.82, 11.869], [8.574, 0.166, 7.338], [6.587, 9.731, 11.799], [7.752, 3.458, 7.903], [3.752, 8.495, 11.634], [7.035, 2.461, 8.968], [4.031, 3.929, 13.627], [6.954, 2.148, 11.288], [7.122, 0.737, 6.811], [2.515, 6.272, 5.708], [0.587, 4.054, 7.331], [2.813, 9.721, 12.154], [5.221, 2.893, 13.64], [3.489, 5.564, 9.735], [2.121, 0.061, 5.408], [1.067, 1.28, 5.743], [8.961, 6.582, 11.56], [4.037, 5.784, 5.231], [10.129, 0.573, 5.408], [1.426, 8.35, 9.514], [3.575, 5.255, 8.16], [0.416, 9.106, 6.833], [9.011, 4.977, 11.42], [7.108, 8.424, 6.412], [7.36, 8.575, 16.822], [5.492, 5.781, 6.045], [1.964, 9.177, 6.282], [6.832, 9.39, 10.236], [5.235, 8.844, 12.326], [1.657, 3.068, 8.048], [7.347, 8.009, 7.971], [1.204, 3.09, 11.185], [7.859, 7.041, 10.448], [6.373, 9.893, 6.252], [3.107, 7.034, 11.879], [1.716, 4.616, 11.474], [0.107, 8.709, 10.369], [0.985, 2.749, 5.034], [1.237, 5.369, 5.16], [8.062, 1.815, 10.097], [6.233, 7.219, 5.779], [6.572, 4.59, 5.719], [0.334, 4.105, 5.731], [3.914, 5.084, 14.816], [6.038, 6.009, 17.371], [2.552, 8.827, 21.079], [0.789, 3.894, 22.894], [4.301, 7.713, 21.366], [6.046, 6.307, 20.88], [8.266, 2.478, 19.283], [6.334, 3.21, 17.474], [7.805, 1.087, 22.831], [0.14, 10.456, 16.472], [4.297, 3.898, 22.892], [0.795, 1.084, 22.837], [4.294, 2.462, 21.367], [6.201, 7.379, 14.47], [0.801, 7.71, 21.372], [9.711, 4.526, 18.954], [7.792, 3.896, 22.89], [9.489, 4.147, 14.005], [2.391, 1.256, 18.053], [9.848, 6.254, 18.059], [9.15, 4.004, 16.761], [9.543, 5.046, 22.467], [8.807, 6.543, 15.692], [5.846, 4.447, 18.881], [2.539, 1.05, 20.882], [7.278, 10.604, 16.236], [3.601, 1.111, 15.402], [8.065, 8.068, 14.464], [2.543, 5.045, 22.467], [2.264, 9.972, 18.944], [6.044, 3.578, 21.072], [3.76, 9.69, 15.764], [4.293, 6.337, 22.833], [0.791, 2.46, 21.365], [4.307, 9.145, 22.894], [8.01, 6.794, 17.711], [10.688, 10.414, 18.669], [6.046, 5.047, 22.461], [7.8, 9.146, 22.892], [6.051, 8.83, 21.07], [5.754, 8.82, 18.602], [1.296, 4.825, 18.888], [9.544, 6.306, 20.886], [2.538, 6.458, 18.698], [3.893, 4.819, 18.868], [9.554, 10.298, 22.463], [9.554, 8.828, 21.078], [3.018, 6.321, 16.76], [4.702, 8.418, 16.956], [7.525, 7.962, 19.272], [0.805, 9.143, 22.899], [6.922, 4.402, 14.937], [2.573, 3.151, 18.55], [4.842, 6.606, 15.806], [7.796, 2.462, 21.361], [6.054, 10.295, 22.462], [7.766, 5.135, 19.055], [0.42, 2.582, 19.183], [6.048, 1.053, 20.88], [7.792, 6.339, 22.839], [7.8, 7.713, 21.366], [4.297, 1.087, 22.835], [2.542, 3.574, 21.082], [9.549, 1.053, 20.876], [2.537, 6.302, 20.884], [4.52, 2.426, 19.262], [5.816, 9.925, 14.97], [6.255, 10.791, 17.967], [4.286, 10.192, 19.219], [0.795, 6.335, 22.844], [2.552, 10.296, 22.467], [9.008, 0.969, 17.27], [9.543, 3.58, 21.074], [5.338, 8.642, 14.02], [3.851, 8.232, 14.486], [9.841, 5.133, 15.411], [4.234, 7.586, 19.309], [0.991, 5.424, 15.388], [2.504, 3.571, 16.566], [5.215, 0.979, 19.05], [9.588, 1.316, 18.96], [7.691, 9.293, 12.85], [7.38, 1.927, 15.226], [1.354, 8.009, 19.187], [2.35, 2.276, 15.326], [9.159, 9.672, 15.358], [0.811, 1.448, 15.426], [6.647, 3.083, 14.058], [7.664, 2.973, 12.54], [2.571, 3.2, 13.861], [1.97, 9.505, 16.834], [2.443, 5.127, 15.845], [7.499, 3.404, 16.217]]}, "run_times": ["melt and quench of 2 cells with the learned potential PET-MAD, 64 runs (164 atoms): 3,076 to 6,267 s each on 4 vCPUs (AMD EPYC).", "r²SCAN relaxation, 128 runs (164 atoms): 103 to 547 s each on 16 vCPUs (AMD EPYC, Intel Xeon).", "HSE06 single point, 4 runs (164 atoms): 415 to 1,285 s each on 16 vCPUs (AMD EPYC, Intel Xeon)."]}